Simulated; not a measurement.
{"reaction": "CrO2(NEtMe)2 → CrO2(NEtMe) + NEtMe", "what": "Loss of NEtMe from bis(ethylmethylamido)dioxochromium as a radical, in the gas", "ligands": {"NEtMe": "ethylmethylamido"}, "about": "Each species is calculated as one uncharged molecule in vacuum, in its lowest form found, whatever its form in a real solid, liquid or vapour. Molecules are chosen to fill series, and some have never been made.", "series": ["Loss of NEtMe from MO2(NEtMe)2 as a radical, in the gas", "Loss of X from CrO2X2 as a radical, in the gas"], "method": {"program": "The DFT code, in Gaussian basis sets, with all electrons and scalar relativity (X2C).", "structures": "Shapes, conformers and spins were searched with the learned potential OrbMol-v2. The lowest few of each spin were then relaxed in PBE0-D3(BJ), which also gave the harmonic vibrations. That used x2c-TZVPPall on C and H, and the energies' basis on other atoms.", "energies": "Single points on those structures, each with a search for lower electronic states, in x2c-TZVPPall (quadruple zeta from K on) with added diffuse functions, and with no counterpoise correction. Open shells are unrestricted, and so is a singlet where that lowers it. Each species has the spin that is lowest in ωB97M-V, which is the main method. ωB97M(2) is a double hybrid. Its second-order term can fail badly for a partly filled d shell, above all in the first row.", "CCSD(T)": "On restricted Hartree–Fock orbitals, in x2c-TZVPPall, plus MP2's change on going to x2c-QZVPPall with added diffuse functions. Hf to Hg instead have cc-pwCVTZ-PP and cc-pwCVQZ-PP, with core potentials. The valence is correlated, with any shells just under it, and the rest is frozen. It isn't extrapolated to a complete basis.", "thermal_terms": "An ideal gas at 1 bar, of rigid rotors with PBE0-D3(BJ)'s unscaled harmonic vibrations. The entropy of modes under about 100 cm⁻¹ is damped by Grimme's formula. Only one conformer counts, so entropies and free energies of floppy molecules are rough. All the methods share these terms, and the spin–orbit shift.", "charges_and_bond_orders": "Intrinsic charges and spin populations come from the DFT code's own form of intrinsic atomic orbitals, and bond orders are Wiberg–Mayer indices in similar orbitals.", "spin_orbit_coupling": "Only degenerate radicals' first-order lowering is counted, from their PBE0 orbitals, or for a free atom from the DFT code's built-in PBE atom."}, "check_against_measurements": "This reaction counts as unchecked, as the check had too few cases like it. On 30 measured transition metals' bond enthalpies (nearly all to F, Cl or methyl, and none of them to Zr or Hf), ωB97M-V is off by a mean of 18 kJ/mol (4.8%), and passes the marks that were set beforehand.", "check_of_the_search": "Of 139 random reactions that were searched again, with 2.5 times the effort and other random starts, 0 of 263 species and 2 of 32 saddles came out over 4 kJ/mol lower. The largest fall in a barrier was 41 kJ/mol (13%). The reaction enthalpies moved by a mean of 0.1 kJ/mol (0.04%). That leaves out 1 whose repeat hadn't ended.", "doubts": ["Some of these results are doubtful; see the notes after them."], "products_less_reactants": {"enthalpy_at_298_K_kJ_per_mol": {"ωB97M-V": 205.3, "PBE0-D3(BJ)": 215.7, "r²SCAN-D4": 246.9, "ωB97M(2)": 286.7, "CCSD(T)": 250.8}, "agreement": "The 5 values agree on its sign. They span 81 kJ/mol, or 40% of ωB97M-V's.", "its_parts_kJ_per_mol": {"ωB97M-V electronic energy": 218.7, "spin–orbit shift": 0.0, "PBE0-D3(BJ) zero-point energy": -15.6, "heating to 298 K": 2.1}, "PBE0-D3(BJ)_entropy_at_298_K_J_per_mol_K": 202, "ωB97M-V_Gibbs_energy_at_1_bar_kJ_per_mol": {"298 K": 145, "500 K": 103, "700 K": 61}, "D3(BJ)_dispersion's_part_of_PBE0's_value_kJ_per_mol": 22.5}, "the_broken_bond_in_PBE0-D3(BJ)": {"ligand": "NEtMe", "distances_Å": {"Cr–N": 1.801}, "bond_order": 0.92, "relaxed_force_constant_N_per_m": 380, "ligand's_intrinsic_charge_e": -0.15, "ligand's_Bader_charge_e": -0.27, "electronic_energy_to_part_the_unrelaxed_fragments_kJ_per_mol": 269, "their_relaxation_afterwards_kJ_per_mol": {"the rest": -30, "the ligand": -10}}, "ceilings_on_the_rate": {"method": "A rough ceiling, as no path was searched: the equilibrium constant, times the rate at which the two products would rejoin if every collision of hard spheres 5 Å across did so, and at most kT/h. A barrier to rejoining, a change of spin or the need to line up makes the real rate lower, perhaps by powers of ten. It's the forward rate alone, in the high-pressure limit, so a small molecule at a reactor's pressure can be far slower, and a surface far faster. The rates aren't checked against measurements, and an error of 10 kJ/mol changes one 8-fold at 300 °C. The methods share their entropies, whose error can be tenfold too, and isn't in the spread.", "200 °C": {"log10_of_the_rate_per_s": {"ωB97M-V": -2.2, "PBE0-D3(BJ)": -3.4, "r²SCAN-D4": -6.8, "ωB97M(2)": -11.2, "CCSD(T)": -7.2}, "spread_across_methods_in_powers_of_ten": 9.0, "in_ωB97M-V": {"set_by": "the products' parting", "ΔH_kJ_per_mol": 204, "log10_of_the_prefactor_of_exp(−ΔH/RT)_per_s": 20.3}}, "300 °C": {"log10_of_the_rate_per_s": {"ωB97M-V": 1.7, "PBE0-D3(BJ)": 0.8, "r²SCAN-D4": -2.1, "ωB97M(2)": -5.7, "CCSD(T)": -2.4}, "spread_across_methods_in_powers_of_ten": 7.4, "in_ωB97M-V": {"set_by": "the products' parting", "ΔH_kJ_per_mol": 203, "log10_of_the_prefactor_of_exp(−ΔH/RT)_per_s": 20.2}}, "400 °C": {"log10_of_the_rate_per_s": {"ωB97M-V": 4.5, "PBE0-D3(BJ)": 3.7, "r²SCAN-D4": 1.3, "ωB97M(2)": -1.8, "CCSD(T)": 1.0}, "spread_across_methods_in_powers_of_ten": 6.3, "in_ωB97M-V": {"set_by": "the products' parting", "ΔH_kJ_per_mol": 202, "log10_of_the_prefactor_of_exp(−ΔH/RT)_per_s": 20.2}}}, "species": [{"species": "CrO2(NEtMe)2", "name": "bis(ethylmethylamido)dioxochromium", "formula": "C6H16CrN2O2", "spin": "singlet", "starts_relaxed": {"by the learned potential": 32, "by DFT, until clearly higher": 3}, "in_PBE0-D3(BJ)": {"bonds_to_the_centre": [{"ligand": "O", "count": 2, "distances_Å": {"Cr–O": 1.563}, "bond_order": 1.73, "relaxed_force_constant_N_per_m": 800, "ligand's_intrinsic_charge_e": -0.55}, {"ligand": "NEtMe", "count": 2, "distances_Å": {"Cr–N": 1.801}, "bond_order": 0.92, "relaxed_force_constant_N_per_m": 380, "ligand's_intrinsic_charge_e": -0.15}], "angles_degrees": {"N–Cr–N": [110], "N–Cr–O": [107, 108], "O–Cr–O": [117]}, "centre's_charge_e": {"intrinsic": 1.39, "Bader": 2.06}, "dipole_moment_D": 4.42, "highest_filled_level_eV": -6.23, "orbital_gap_eV": 3.98, "zero_point_energy_kJ_per_mol": 600.7, "entropy_at_298_K_J_per_mol_K": 508, "strongest_harmonic_infrared_bands_[cm⁻¹,km/mol]": [[638, 115], [1030, 163], [1077, 150], [2993, 113], [3010, 118]], "atoms_Å": "Cr 0.000 0.000 0.000; O 1.207 -0.850 0.514; O -0.408 -0.174 -1.495; C -1.460 3.344 0.295; C -0.260 2.788 -0.461; N 0.434 1.731 0.241; C 1.250 2.157 1.350; H -1.932 4.141 -0.283; H -2.200 2.562 0.469; H -1.169 3.759 1.261; H 0.458 3.596 -0.653; H -0.581 2.402 -1.430; H 1.868 3.011 1.049; H 0.651 2.469 2.215; H 1.904 1.346 1.666; C -1.255 -2.309 2.588; C -1.266 -0.802 2.395; N -1.428 -0.420 1.004; C -2.787 -0.409 0.529; H -2.178 -2.765 2.227; H -0.418 -2.748 2.044; H -1.148 -2.557 3.646; H -0.334 -0.382 2.776; H -2.077 -0.346 2.977; H -3.287 -1.358 0.755; H -3.365 0.392 1.009; H -2.811 -0.257 -0.548"}}, {"species": "CrO2(NEtMe)", "name": "(ethylmethylamido)dioxochromium", "formula": "C3H8CrNO2", "spin": "doublet", "⟨S²⟩_in_ωB97M-V": 0.816, "starts_relaxed": {"by the learned potential": 32, "by DFT, until clearly higher": 3}, "in_PBE0-D3(BJ)": {"bonds_to_the_centre": [{"ligand": "O", "count": 2, "distances_Å": {"Cr–O": 1.57}, "bond_order": 1.74, "relaxed_force_constant_N_per_m": 790, "ligand's_intrinsic_charge_e": -0.6}, {"ligand": "NEtMe", "count": 1, "distances_Å": {"Cr–N": 1.805}, "bond_order": 1.0, "relaxed_force_constant_N_per_m": 346, "ligand's_intrinsic_charge_e": -0.13}], "angles_degrees": {"N–Cr–O": [118, 121], "O–Cr–O": [121]}, "centre's_charge_e": {"intrinsic": 1.34, "Bader": 1.87}, "centre's_intrinsic_spin_population": 1.43, "dipole_moment_D": 5.39, "highest_filled_level_eV": -7.64, "orbital_gap_eV": 4.57, "zero_point_energy_kJ_per_mol": 307.5, "entropy_at_298_K_J_per_mol_K": 396, "strongest_harmonic_infrared_bands_[cm⁻¹,km/mol]": [[1050, 96], [1072, 247], [1082, 109], [1161, 40], [3018, 55]], "atoms_Å": "Cr 0.000 0.000 0.000; O 1.133 -0.471 -0.979; O -1.496 -0.416 -0.241; C 2.835 1.171 1.032; C 1.648 1.545 1.887; N 0.369 1.029 1.437; C -0.712 1.440 2.316; H 3.737 1.609 1.461; H 2.726 1.538 0.012; H 2.967 0.090 0.981; H 1.800 1.196 2.917; H 1.559 2.638 1.950; H -0.770 2.533 2.354; H -1.664 1.047 1.968; H -0.527 1.079 3.334"}}, {"species": "NEtMe", "name": "ethylmethylaminyl radical", "formula": "C3H8N", "smiles": "CC[N]C", "spin": "doublet", "⟨S²⟩_in_ωB97M-V": 0.754}], "notes_on_the_results": {"doubts": ["ωB97M-V's reaction energy is 46 kJ/mol below CCSD(T)'s 264 (both electronic), so the main value is unsure.", "The reaction energy by ωB97M(2) lies 40 kJ/mol outside the range of ωB97M-V, PBE0-D3(BJ) and r²SCAN-D4. Either side may be wrong, as where one determinant describes a species badly."]}, "run_times": ["search over shapes, conformers and spins, with the learned potential OrbMol-v2, 3 runs (12 to 27 atoms): 22 to 197 s each on 4 vCPUs (AMD EPYC, Intel Xeon).", "PBE0-D3(BJ) relaxations and vibrations, in the DFT code (27 atoms): 510 s on 16 vCPUs (AMD EPYC).", "single points in four functionals, with PBE0's charges and bond orders, in the DFT code (27 atoms): 328 s on 16 vCPUs (Intel Xeon).", "PBE0-D3(BJ) relaxations and vibrations, in the DFT code (15 atoms): 528 s on 8 vCPUs (AMD EPYC).", "single points in four functionals, with PBE0's charges and bond orders, in the DFT code (15 atoms): 190 s on 8 vCPUs (AMD EPYC).", "PBE0-D3(BJ) relaxations and vibrations, in the DFT code (12 atoms): 32 s on 4 vCPUs (AMD EPYC).", "single points in four functionals, with PBE0's charges and bond orders, in the DFT code (12 atoms): 47 s on 4 vCPUs (AMD EPYC).", "CCSD(T) in a triple-zeta basis, and MP2 in a quadruple-zeta one, in the DFT code (27 atoms): 87 s on one H200.", "CCSD(T) in a triple-zeta basis, and MP2 in a quadruple-zeta one, in the DFT code, in which at least one calculation stopped for want of memory (15 atoms): 417 s on 16 vCPUs (AMD EPYC).", "CCSD(T) in a triple-zeta basis, and MP2 in a quadruple-zeta one, in the DFT code (15 atoms): 1,575 s on 32 vCPUs (Intel Xeon).", "CCSD(T) in a triple-zeta basis, and MP2 in a quadruple-zeta one, in the DFT code (12 atoms): 94 s on 8 vCPUs (AMD EPYC).", "PBE0-D3(BJ) single points of the two unrelaxed fragments, in the DFT code (15 atoms): 16 s on 8 vCPUs (AMD EPYC)."]}